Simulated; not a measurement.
{"material": "TiNi on H-terminated diamond(001)", "family": "contacts to diamond", "design": {"semiconductor": "diamond", "face": "(001)", "contact": "TiNi", "termination": "H"}, "name": "TiNi on H-terminated diamond(001)", "semiconductor": "diamond", "semiconductor_face": "(001)", "contact": "TiNi", "contact_structure": "relaxed from COD 9010010", "contact_space_group": "P2_1/m", "spin": "none, so any magnetic order is left out", "terminating_element": "H", "segregated_element": null, "method": "Periodic cells of alternating semiconductor and contact, each with two interfaces and its own orientation of the contact, which takes the strain. The learned potential PET-MAD chose each cell's endings and arrangement. Our DFT code then relaxed all but the semiconductor's middle in r²SCAN (PAW, 480 eV). A barrier joins r²SCAN's Fermi level to the bulk's HSE06 band edges through the electrostatic potential in that middle, with spin–orbit coupling in the valence edge. It and the interface energy are means of the cell's two interfaces. The interface energy is against the bulk semiconductor and the strained contact, whose strain energy is the learned potential's, at the chemical potentials given, which are in the middle of any range that is left free, and against the pure element for any added atoms. That with no reservoir has each cell at the potentials that favour it least, of those that the two crystals allow. A relaxation has settled once its forces are under 0.12 eV/Å and the next step promises under 0.03 eV, or once they are under 0.35 eV/Å and two steps have gained under 0.03 eV.", "check_against_measurements": {"summary": "This method failed its comparison with measurements on such contacts. Against published hole barriers of 38 contacts on bare or terminated diamond, it was 0.62 eV off (root mean square), and 0.31 eV too high on average. The difference between two contacts or terminations was 0.66 eV off, which ties with the 0.67 eV of predicting none. Compounds and interface energies are unchecked. That comparison came before terminated faces were made to keep their order, and a rerun of most of those cases was no better. The calculated gap is 5.30 eV, against a measured 5.47 (as quoted by Baumann and Nemanich, Journal of Applied Physics 83, 2072, 1998). So these values are this method's, and aren't known to be a real contact's.", "properties": {}}, "notes": ["every interface is clean and at 0 K; the search lets the outer 3 to 4 Å of each crystal mix, which for a reactive metal can take up most or all of the contact, as that may be only 11 Å thick", "the search is short and can miss the lowest arrangement, and the barriers have no image lowering or band bending", "the k-mesh is shifted to leave out the zone's centre, so states at a band's very edge aren't sampled; a negative barrier means that the Fermi level lies in the band, and its size is rough", "VASP supplied the band edges' small steps from the k-mesh to the true extrema, and the spin–orbit shift", "each face has one terminating atom for each of its outer atoms, and the search favoured arrangements that keep that layer on it under the contact"], "electron_barrier_eV": 3.17, "hole_barrier_eV": 2.13, "hse06_band_gap_eV": 5.3, "interface_energy_J_per_m2": 2.4, "interface_energy_with_no_reservoir_J_per_m2": 2.4, "values_are": "means over the cells", "cells_without_a_result": 0, "barrier_standard_error_eV": 0.1, "barrier_standard_error_is": "from the 0.14 eV by which such a contact's cells usually scatter", "chemical_potentials_against_the_elements_eV": {"C": 0.0, "Ti": -0.41, "Ni": -0.41}, "cells": [{"contact_face": "(10-1)", "contact_strains_percent": [2.7, -5.0], "area_angstrom2": 38.0, "formula": "C132H12Ni20Ti20", "electron_barrier_eV": 3.18, "hole_barrier_eV": 2.11, "interface_energy_J_per_m2": 2.4, "k_mesh": [6, 4, 1], "largest_force_eV_per_angstrom": 0.272, "relaxation_settled": true, "thickest_mixed_layer_angstrom": 0.0, "contact_atoms": 40, "contact_atoms_over_3.6_angstrom_from_the_semiconductors": 36, "structure_from_the_learned_potential": {"lattice_angstrom": [[5.035, 0.0, 0.0], [0.0, 7.553, 0.0], [2.615, -2.0, 37.539]], "species": ["Ti", "Ti", "Ti", "Ti", "Ni", "Ni", "Ni", "Ni", "Ti", "Ti", "H", "H", "H", "H", "H", "H", "C", "C", "C", "C", "C", "C", "C", "C", "C", "C", "C", "C", "C", "C", "C", "C", "C", "C", "C", "C", "C", "C", "C", "C", "C", "C", "C", "C", "C", "C", "C", "C", "C", "C", "C", "C", "C", "C", "C", "C", "C", "C", "C", "C", "C", "C", "C", "C", "C", "C", "C", "C", "C", "C", "C", "C", "C", "C", "C", "C", "C", "C", "C", "C", "C", "C", "C", "C", "C", "C", "C", "C", "C", "C", "C", "C", "C", "C", "C", "C", "C", "C", "C", "C", "C", "C", "C", "C", "C", "C", "C", "C", "C", "C", "C", "C", "C", "C", "C", "C", "C", "C", "C", "C", "C", "C", "C", "C", "C", "C", "C", "C", "C", "C", "C", "C", "C", "C", "C", "C", "C", "C", "C", "C", "C", "C", "C", "C", "C", "C", "C", "C", "H", "H", "H", "H", "H", "H", "Ti", "Ti", "Ni", "Ni", "Ni", "Ni", "Ti", "Ti", "Ti", "Ti", "Ni", "Ni", "Ni", "Ni", "Ti", "Ti", "Ti", "Ti", "Ni", "Ni", "Ni", "Ni", "Ti", "Ti", "Ti", "Ti", "Ni", "Ni", "Ni", "Ni"], "cartesian_positions_angstrom": [[4.02, 5.142, -14.436], [4.02, 1.396, -14.435], [1.493, 7.064, -13.541], [1.492, 3.256, -13.532], [4.076, 7.054, -12.794], [4.083, 3.267, -12.75], [2.498, 5.162, -12.408], [2.503, 1.382, -12.371], [0.017, 5.175, -11.732], [0.014, 1.365, -11.699], [3.758, 6.308, -9.826], [1.262, 3.763, -9.83], [1.282, 6.304, -9.83], [3.772, 3.761, -9.826], [3.708, 1.26, -9.813], [1.338, 1.249, -9.811], [4.224, 1.258, -8.825], [4.226, 6.284, -8.827], [0.816, 1.254, -8.823], [0.81, 3.774, -8.823], [0.812, 6.285, -8.829], [4.228, 3.776, -8.824], [3.876, -0.009, -8.015], [1.169, 7.544, -8.015], [1.167, 2.517, -8.013], [3.869, 2.518, -8.014], [1.165, 5.03, -8.014], [3.872, 5.03, -8.013], [2.521, 7.547, -7.207], [2.519, 2.517, -7.202], [2.517, 5.03, -7.203], [5.04, -0.003, -7.025], [0.001, 2.52, -7.031], [5.037, 5.033, -7.027], [2.521, 1.255, -6.282], [2.516, 3.778, -6.279], [2.518, 6.286, -6.284], [5.035, 1.261, -6.183], [0.003, 3.776, -6.176], [0.002, 6.287, -6.178], [3.762, 3.774, -5.343], [3.765, 6.288, -5.342], [3.766, 1.258, -5.337], [1.272, 1.258, -5.342], [1.273, 6.29, -5.343], [1.276, 3.776, -5.338], [3.762, -0.004, -4.454], [3.762, 2.516, -4.451], [1.272, 5.035, -4.446], [1.272, -0.004, -4.455], [3.766, 5.031, -4.448], [1.273, 2.515, -4.45], [2.518, 0.0, -3.561], [2.518, 2.518, -3.561], [2.518, 5.036, -3.561], [0.0, 0.0, -3.561], [0.0, 2.518, -3.561], [0.0, 5.036, -3.561], [2.518, 1.259, -2.67], [2.518, 3.777, -2.67], [2.518, 6.294, -2.67], [0.0, 1.259, -2.67], [0.0, 3.777, -2.67], [5.036, 6.294, -2.67], [3.777, 6.294, -1.78], [3.777, 1.259, -1.78], [3.777, 3.777, -1.78], [1.259, 6.294, -1.78], [1.259, 1.259, -1.78], [1.259, 3.777, -1.78], [3.777, 7.553, -0.89], [3.777, 2.518, -0.89], [3.777, 5.036, -0.89], [1.259, 7.553, -0.89], [1.259, 2.518, -0.89], [1.259, 5.036, -0.89], [0.0, 5.036, 0.0], [0.0, 0.0, 0.0], [0.0, 2.518, 0.0], [2.518, 5.036, 0.0], [2.518, 0.0, 0.0], [2.518, 2.518, 0.0], [0.0, 6.294, 0.89], [0.0, 1.259, 0.89], [0.0, 3.777, 0.89], [2.518, 6.294, 0.89], [2.518, 1.259, 0.89], [2.518, 3.777, 0.89], [1.259, 3.777, 1.78], [1.259, 6.294, 1.78], [1.259, 1.259, 1.78], [3.777, 3.777, 1.78], [3.777, 6.294, 1.78], [3.777, 1.259, 1.78], [1.259, 5.036, 2.67], [1.259, 7.553, 2.67], [1.259, 2.518, 2.67], [3.777, 5.036, 2.67], [3.777, 7.553, 2.67], [3.777, 2.518, 2.67], [2.518, 2.518, 3.561], [2.518, 5.036, 3.561], [2.518, 0.0, 3.561], [5.036, 2.518, 3.561], [5.036, 5.036, 3.561], [5.036, 0.0, 3.561], [2.519, 6.292, 4.443], [2.52, 3.776, 4.439], [2.52, 1.26, 4.442], [-0.001, 3.776, 4.455], [0.006, 1.258, 4.451], [0.002, 6.294, 4.454], [1.278, 3.782, 5.334], [3.764, 6.297, 5.341], [3.759, 3.786, 5.336], [1.274, 6.298, 5.341], [1.277, 1.26, 5.339], [3.766, 1.264, 5.334], [3.767, 7.56, 6.226], [3.761, 5.039, 6.231], [3.764, 2.524, 6.22], [1.279, 7.558, 6.226], [1.273, 2.521, 6.223], [1.276, 5.038, 6.226], [0.004, 7.559, 7.061], [5.035, 5.04, 7.063], [5.037, 2.526, 7.055], [2.523, 0.007, 7.164], [2.515, 5.047, 7.172], [2.52, 2.526, 7.164], [0.001, 1.27, 7.906], [-0.002, 6.3, 7.908], [5.038, 3.78, 7.91], [2.514, 6.308, 8.096], [2.52, 1.265, 8.089], [2.52, 3.782, 8.092], [1.164, 3.783, 8.904], [1.169, 1.272, 8.895], [1.16, 6.309, 8.904], [3.868, 1.266, 8.895], [3.869, 6.308, 8.906], [3.874, 3.78, 8.903], [4.226, 7.569, 9.711], [4.231, 2.518, 9.71], [0.816, 2.522, 9.704], [0.815, 7.573, 9.71], [0.81, 5.047, 9.711], [4.223, 5.044, 9.709], [3.767, 7.563, 10.712], [3.766, 2.516, 10.709], [1.277, 2.533, 10.705], [1.285, 0.004, 10.706], [1.3, 5.046, 10.709], [3.714, 5.054, 10.698], [0.011, 5.044, 12.727], [0.007, 1.28, 12.74], [2.569, 5.046, 13.382], [2.577, 1.272, 13.408], [0.993, 6.934, 13.768], [0.996, 3.161, 13.791], [3.576, 6.925, 14.546], [3.576, 3.169, 14.551], [1.05, 5.056, 15.446], [1.048, 1.261, 15.442], [3.604, 1.269, 16.169], [3.613, 5.048, 16.191], [2.072, 3.158, 16.682], [2.077, 6.935, 16.698], [4.629, 3.148, 17.422], [4.626, 6.943, 17.427], [2.054, 1.272, 18.284], [2.051, 5.042, 18.284], [4.613, 1.271, 19.032], [4.605, 5.045, 19.01], [3.078, 3.159, 19.523], [3.082, 6.933, 19.531], [0.595, 3.168, 20.266], [0.604, 6.924, 20.26], [3.058, 1.276, 21.122], [3.06, 5.039, 21.127], [0.572, 1.27, 21.843], [0.582, 5.048, 21.873], [4.083, 3.156, 22.385], [4.075, 6.936, 22.356]]}, "structure_relaxed_in_r2scan": {"lattice_angstrom": [[5.035, 0.0, 0.0], [0.0, 7.553, 0.0], [2.77, -2.0, 37.67]], "species": ["Ti", "Ti", "Ti", "Ti", "Ni", "Ni", "Ni", "Ni", "Ti", "Ti", "H", "H", "H", "H", "H", "H", "C", "C", "C", "C", "C", "C", "C", "C", "C", "C", "C", "C", "C", "C", "C", "C", "C", "C", "C", "C", "C", "C", "C", "C", "C", "C", "C", "C", "C", "C", "C", "C", "C", "C", "C", "C", "C", "C", "C", "C", "C", "C", "C", "C", "C", "C", "C", "C", "C", "C", "C", "C", "C", "C", "C", "C", "C", "C", "C", "C", "C", "C", "C", "C", "C", "C", "C", "C", "C", "C", "C", "C", "C", "C", "C", "C", "C", "C", "C", "C", "C", "C", "C", "C", "C", "C", "C", "C", "C", "C", "C", "C", "C", "C", "C", "C", "C", "C", "C", "C", "C", "C", "C", "C", "C", "C", "C", "C", "C", "C", "C", "C", "C", "C", "C", "C", "C", "C", "C", "C", "C", "C", "C", "C", "C", "C", "C", "C", "C", "C", "C", "C", "H", "H", "H", "H", "H", "H", "Ti", "Ti", "Ni", "Ni", "Ni", "Ni", "Ti", "Ti", "Ti", "Ti", "Ni", "Ni", "Ni", "Ni", "Ti", "Ti", "Ti", "Ti", "Ni", "Ni", "Ni", "Ni", "Ti", "Ti", "Ti", "Ti", "Ni", "Ni", "Ni", "Ni"], "cartesian_positions_angstrom": [[3.923, 5.152, -14.593], [3.922, 1.403, -14.592], [1.44, 7.06, -13.665], [1.44, 3.272, -13.658], [4.031, 7.057, -12.961], [4.034, 3.275, -12.929], [2.428, 5.167, -12.535], [2.428, 1.388, -12.52], [-0.047, 5.181, -11.883], [-0.055, 1.377, -11.867], [3.77, 6.297, -9.844], [1.263, 3.771, -9.845], [1.269, 6.292, -9.844], [3.781, 3.769, -9.845], [3.734, 1.256, -9.834], [1.295, 1.257, -9.841], [4.226, 1.259, -8.84], [4.226, 6.285, -8.84], [0.816, 1.258, -8.841], [0.816, 3.778, -8.839], [0.816, 6.283, -8.839], [4.226, 3.78, -8.839], [3.874, -0.005, -8.03], [1.171, 7.547, -8.032], [1.171, 2.518, -8.028], [3.869, 2.52, -8.029], [1.173, 5.031, -8.023], [3.87, 5.033, -8.021], [2.522, 7.549, -7.221], [2.52, 2.516, -7.218], [2.521, 5.033, -7.214], [5.042, -0.001, -7.037], [0.002, 2.52, -7.037], [5.041, 5.034, -7.033], [2.521, 1.256, -6.29], [2.519, 3.774, -6.285], [2.52, 6.292, -6.286], [5.037, 1.259, -6.185], [0.003, 3.777, -6.179], [0.002, 6.292, -6.181], [3.767, 3.776, -5.342], [3.768, 6.29, -5.342], [3.767, 1.257, -5.34], [1.273, 1.259, -5.343], [1.273, 6.293, -5.341], [1.273, 3.778, -5.34], [3.762, -0.005, -4.453], [3.762, 2.518, -4.452], [1.273, 5.035, -4.45], [1.274, -0.001, -4.453], [3.762, 5.033, -4.45], [1.273, 2.519, -4.452], [2.518, 0.0, -3.561], [2.518, 2.518, -3.561], [2.518, 5.036, -3.561], [0.0, 0.0, -3.561], [0.0, 2.518, -3.561], [0.0, 5.036, -3.561], [2.518, 1.259, -2.67], [2.518, 3.777, -2.67], [2.518, 6.294, -2.67], [0.0, 1.259, -2.67], [0.0, 3.777, -2.67], [5.036, 6.294, -2.67], [3.777, 6.294, -1.78], [3.777, 1.259, -1.78], [3.777, 3.777, -1.78], [1.259, 6.294, -1.78], [1.259, 1.259, -1.78], [1.259, 3.777, -1.78], [3.777, 7.553, -0.89], [3.777, 2.518, -0.89], [3.777, 5.036, -0.89], [1.259, 7.553, -0.89], [1.259, 2.518, -0.89], [1.259, 5.036, -0.89], [0.0, 5.036, 0.0], [0.0, 0.0, 0.0], [0.0, 2.518, 0.0], [2.518, 5.036, 0.0], [2.518, 0.0, 0.0], [2.518, 2.518, 0.0], [0.0, 6.294, 0.89], [0.0, 1.259, 0.89], [0.0, 3.777, 0.89], [2.518, 6.294, 0.89], [2.518, 1.259, 0.89], [2.518, 3.777, 0.89], [1.259, 3.777, 1.78], [1.259, 6.294, 1.78], [1.259, 1.259, 1.78], [3.777, 3.777, 1.78], [3.777, 6.294, 1.78], [3.777, 1.259, 1.78], [1.259, 5.036, 2.67], [1.259, 7.553, 2.67], [1.259, 2.518, 2.67], [3.777, 5.036, 2.67], [3.777, 7.553, 2.67], [3.777, 2.518, 2.67], [2.518, 2.518, 3.561], [2.518, 5.036, 3.561], [2.518, 0.0, 3.561], [5.036, 2.518, 3.561], [5.036, 5.036, 3.561], [5.036, 0.0, 3.561], [2.518, 6.295, 4.446], [2.517, 3.777, 4.444], [2.519, 1.257, 4.446], [-0.002, 3.776, 4.453], [0.002, 1.26, 4.457], [0.002, 6.293, 4.456], [1.271, 3.775, 5.338], [3.762, 6.294, 5.342], [3.761, 3.78, 5.339], [1.275, 6.292, 5.344], [1.276, 1.257, 5.344], [3.762, 1.264, 5.343], [3.764, 7.554, 6.232], [3.764, 5.036, 6.235], [3.76, 2.524, 6.233], [1.274, 7.55, 6.235], [1.272, 2.518, 6.233], [1.274, 5.031, 6.232], [0.0, 7.553, 7.073], [5.037, 5.032, 7.069], [5.034, 2.519, 7.069], [2.519, 0.0, 7.178], [2.517, 5.043, 7.179], [2.516, 2.521, 7.181], [-0.002, 1.261, 7.922], [-0.001, 6.29, 7.923], [5.044, 3.776, 7.925], [2.516, 6.298, 8.112], [2.517, 1.259, 8.104], [2.523, 3.783, 8.108], [1.175, 3.779, 8.917], [1.168, 1.259, 8.91], [1.165, 6.295, 8.917], [3.865, 1.26, 8.912], [3.868, 6.301, 8.918], [3.874, 3.778, 8.913], [4.221, 7.56, 9.728], [4.232, 2.516, 9.718], [0.821, 2.518, 9.723], [0.809, 7.556, 9.721], [0.817, 5.035, 9.733], [4.228, 5.039, 9.722], [3.766, 7.549, 10.73], [3.781, 2.526, 10.722], [1.267, 2.53, 10.729], [1.25, -0.01, 10.729], [1.304, 5.036, 10.727], [3.747, 5.039, 10.719], [0.036, 5.053, 12.79], [0.028, 1.279, 12.808], [2.588, 5.054, 13.442], [2.587, 1.278, 13.457], [0.983, 6.939, 13.866], [0.983, 3.169, 13.869], [3.574, 6.935, 14.584], [3.574, 3.173, 14.585], [1.086, 5.055, 15.515], [1.086, 1.276, 15.514], [3.627, 1.277, 16.222], [3.633, 5.054, 16.238], [2.076, 3.165, 16.751], [2.076, 6.943, 16.752], [4.628, 3.158, 17.437], [4.627, 6.951, 17.438], [2.105, 1.277, 18.332], [2.106, 5.055, 18.329], [4.662, 1.278, 19.048], [4.655, 5.054, 19.025], [3.11, 3.168, 19.553], [3.112, 6.941, 19.558], [0.628, 3.177, 20.262], [0.629, 6.932, 20.262], [3.144, 1.28, 21.153], [3.145, 5.051, 21.158], [0.657, 1.278, 21.825], [0.668, 5.054, 21.856], [4.147, 3.164, 22.367], [4.143, 6.944, 22.358]]}}, {"contact_face": "(100)", "contact_strains_percent": [2.6, -5.0], "area_angstrom2": 38.0, "formula": "C132H12Ni20Ti20", "electron_barrier_eV": 3.16, "hole_barrier_eV": 2.14, "interface_energy_J_per_m2": 2.4, "k_mesh": [6, 4, 1], "largest_force_eV_per_angstrom": 0.302, "relaxation_settled": true, "thickest_mixed_layer_angstrom": 0.0, "contact_atoms": 40, "contact_atoms_over_3.6_angstrom_from_the_semiconductors": 36, "structure_from_the_learned_potential": {"lattice_angstrom": [[5.035, 0.0, 0.0], [0.0, 7.553, 0.0], [-2.512, -1.671, 37.49]], "species": ["Ti", "Ti", "Ti", "Ti", "Ni", "Ni", "Ni", "Ni", "Ti", "Ti", "H", "H", "H", "H", "H", "H", "C", "C", "C", "C", "C", "C", "C", "C", "C", "C", "C", "C", "C", "C", "C", "C", "C", "C", "C", "C", "C", "C", "C", "C", "C", "C", "C", "C", "C", "C", "C", "C", "C", "C", "C", "C", "C", "C", "C", "C", "C", "C", "C", "C", "C", "C", "C", "C", "C", "C", "C", "C", "C", "C", "C", "C", "C", "C", "C", "C", "C", "C", "C", "C", "C", "C", "C", "C", "C", "C", "C", "C", "C", "C", "C", "C", "C", "C", "C", "C", "C", "C", "C", "C", "C", "C", "C", "C", "C", "C", "C", "C", "C", "C", "C", "C", "C", "C", "C", "C", "C", "C", "C", "C", "C", "C", "C", "C", "C", "C", "C", "C", "C", "C", "C", "C", "C", "C", "C", "C", "C", "C", "C", "C", "C", "C", "C", "C", "C", "C", "C", "C", "H", "H", "H", "H", "H", "H", "Ti", "Ti", "Ni", "Ni", "Ni", "Ni", "Ti", "Ti", "Ti", "Ti", "Ni", "Ni", "Ni", "Ni", "Ti", "Ti", "Ti", "Ti", "Ni", "Ni", "Ni", "Ni", "Ti", "Ti", "Ti", "Ti", "Ni", "Ni", "Ni", "Ni"], "cartesian_positions_angstrom": [[1.022, 2.42, -14.442], [1.025, 6.171, -14.442], [3.564, 0.508, -13.552], [3.565, 4.307, -13.544], [0.991, 0.517, -12.8], [0.985, 4.301, -12.759], [2.57, 2.406, -12.414], [2.564, 6.186, -12.382], [0.012, 2.393, -11.733], [0.014, 6.202, -11.712], [3.763, 3.792, -9.823], [1.273, 3.789, -9.824], [1.288, 1.254, -9.819], [3.759, 1.264, -9.818], [1.332, 6.296, -9.816], [3.704, 6.302, -9.816], [4.229, 3.782, -8.824], [4.224, 6.295, -8.828], [0.815, 3.777, -8.822], [0.816, 6.296, -8.828], [0.816, 1.269, -8.821], [4.23, 1.268, -8.819], [1.165, 0.005, -8.016], [3.871, 5.039, -8.013], [1.166, 5.036, -8.014], [3.874, 0.005, -8.018], [3.872, 2.528, -8.013], [1.17, 2.523, -8.01], [2.517, 5.039, -7.203], [2.521, 0.004, -7.21], [2.522, 2.517, -7.204], [5.037, 0.005, -7.024], [5.037, 5.041, -7.023], [0.003, 2.521, -7.023], [2.518, 6.3, -6.28], [2.519, 3.777, -6.276], [2.518, 1.261, -6.277], [5.037, 3.779, -6.174], [5.037, 6.299, -6.174], [0.001, 1.264, -6.171], [3.765, 3.782, -5.335], [1.274, 6.297, -5.338], [1.274, 3.782, -5.336], [3.764, 1.26, -5.336], [1.274, 1.26, -5.335], [3.763, 6.298, -5.339], [3.762, 2.522, -4.45], [3.762, 0.002, -4.45], [1.273, 0.001, -4.448], [3.763, 5.041, -4.449], [1.273, 2.522, -4.45], [1.273, 5.04, -4.449], [2.518, 0.0, -3.561], [2.518, 2.518, -3.561], [2.518, 5.036, -3.561], [0.0, 0.0, -3.561], [0.0, 2.518, -3.561], [0.0, 5.036, -3.561], [2.518, 1.259, -2.67], [2.518, 3.777, -2.67], [2.518, 6.294, -2.67], [0.0, 1.259, -2.67], [0.0, 3.777, -2.67], [5.036, 6.294, -2.67], [3.777, 6.294, -1.78], [3.777, 1.259, -1.78], [3.777, 3.777, -1.78], [1.259, 6.294, -1.78], [1.259, 1.259, -1.78], [1.259, 3.777, -1.78], [3.777, 7.553, -0.89], [3.777, 2.518, -0.89], [3.777, 5.036, -0.89], [1.259, 7.553, -0.89], [1.259, 2.518, -0.89], [1.259, 5.036, -0.89], [0.0, 5.036, 0.0], [0.0, 0.0, 0.0], [0.0, 2.518, 0.0], [2.518, 5.036, 0.0], [2.518, 0.0, 0.0], [2.518, 2.518, 0.0], [0.0, 6.294, 0.89], [0.0, 1.259, 0.89], [0.0, 3.777, 0.89], [2.518, 6.294, 0.89], [2.518, 1.259, 0.89], [2.518, 3.777, 0.89], [1.259, 3.777, 1.78], [1.259, 6.294, 1.78], [1.259, 1.259, 1.78], [3.777, 3.777, 1.78], [3.777, 6.294, 1.78], [3.777, 1.259, 1.78], [1.259, 5.036, 2.67], [1.259, 7.553, 2.67], [1.259, 2.518, 2.67], [3.777, 5.036, 2.67], [3.777, 7.553, 2.67], [3.777, 2.518, 2.67], [2.518, 2.518, 3.561], [2.518, 5.036, 3.561], [2.518, 0.0, 3.561], [5.036, 2.518, 3.561], [5.036, 5.036, 3.561], [5.036, 0.0, 3.561], [2.514, 1.259, 4.445], [2.516, 6.294, 4.444], [2.516, 3.776, 4.444], [5.034, 6.295, 4.455], [5.034, 1.258, 4.458], [5.036, 3.777, 4.456], [1.272, 1.26, 5.342], [3.758, 1.259, 5.342], [3.76, 6.291, 5.337], [1.272, 6.294, 5.339], [3.761, 3.776, 5.339], [1.273, 3.777, 5.339], [3.76, 5.034, 6.23], [3.762, -0.004, 6.228], [3.761, 2.518, 6.231], [1.271, 2.52, 6.23], [1.273, 7.553, 6.226], [1.27, 5.035, 6.228], [5.036, -0.002, 7.065], [5.034, 2.518, 7.07], [5.035, 5.034, 7.066], [2.516, 2.52, 7.174], [2.516, -0.003, 7.171], [2.514, 5.04, 7.169], [0.0, 6.295, 7.916], [5.037, 1.258, 7.918], [-0.001, 3.776, 7.92], [2.517, 6.293, 8.098], [2.517, 3.781, 8.096], [2.52, 1.257, 8.097], [3.868, 6.289, 8.902], [3.867, 3.776, 8.908], [1.165, 6.299, 8.903], [1.165, 3.778, 8.908], [3.872, 1.26, 8.908], [1.166, 1.258, 8.907], [0.811, 7.551, 9.715], [0.808, 5.042, 9.71], [4.222, 5.035, 9.714], [4.226, 7.546, 9.708], [4.22, 2.52, 9.721], [0.809, 2.518, 9.716], [3.715, 2.52, 10.713], [1.281, 0.01, 10.715], [1.33, 2.524, 10.701], [1.266, 5.038, 10.713], [3.764, 5.022, 10.715], [3.755, 0.008, 10.706], [0.016, 2.606, 12.643], [0.026, 6.423, 12.676], [2.501, 2.624, 13.317], [2.497, 6.405, 13.36], [4.083, 4.509, 13.687], [4.074, 0.745, 13.737], [1.502, 4.498, 14.478], [1.501, 0.755, 14.489], [4.046, 2.643, 15.375], [4.051, 6.384, 15.376], [1.489, 2.629, 16.133], [1.499, 6.4, 16.1], [3.036, 0.738, 16.603], [3.027, 4.514, 16.635], [0.481, 0.729, 17.363], [0.481, 4.522, 17.369], [3.071, 2.617, 18.22], [3.062, 6.409, 18.214], [0.517, 2.624, 18.96], [0.513, 6.404, 18.97], [2.048, 0.736, 19.465], [2.049, 4.515, 19.463], [4.533, 0.734, 20.212], [4.526, 4.516, 20.206], [2.079, 2.622, 21.058], [2.081, 6.404, 21.064], [4.57, 2.626, 21.795], [4.565, 6.401, 21.813], [1.064, 0.739, 22.32], [1.07, 4.511, 22.302]]}, "structure_relaxed_in_r2scan": {"lattice_angstrom": [[5.035, 0.0, 0.0], [0.0, 7.553, 0.0], [-2.677, -1.667, 37.612]], "species": ["Ti", "Ti", "Ti", "Ti", "Ni", "Ni", "Ni", "Ni", "Ti", "Ti", "H", "H", "H", "H", "H", "H", "C", "C", "C", "C", "C", "C", "C", "C", "C", "C", "C", "C", "C", "C", "C", "C", "C", "C", "C", "C", "C", "C", "C", "C", "C", "C", "C", "C", "C", "C", "C", "C", "C", "C", "C", "C", "C", "C", "C", "C", "C", "C", "C", "C", "C", "C", "C", "C", "C", "C", "C", "C", "C", "C", "C", "C", "C", "C", "C", "C", "C", "C", "C", "C", "C", "C", "C", "C", "C", "C", "C", "C", "C", "C", "C", "C", "C", "C", "C", "C", "C", "C", "C", "C", "C", "C", "C", "C", "C", "C", "C", "C", "C", "C", "C", "C", "C", "C", "C", "C", "C", "C", "C", "C", "C", "C", "C", "C", "C", "C", "C", "C", "C", "C", "C", "C", "C", "C", "C", "C", "C", "C", "C", "C", "C", "C", "C", "C", "C", "C", "C", "C", "H", "H", "H", "H", "H", "H", "Ti", "Ti", "Ni", "Ni", "Ni", "Ni", "Ti", "Ti", "Ti", "Ti", "Ni", "Ni", "Ni", "Ni", "Ti", "Ti", "Ti", "Ti", "Ni", "Ni", "Ni", "Ni", "Ti", "Ti", "Ti", "Ti", "Ni", "Ni", "Ni", "Ni"], "cartesian_positions_angstrom": [[1.107, 2.417, -14.585], [1.109, 6.179, -14.584], [3.59, 0.518, -13.657], [3.592, 4.301, -13.651], [0.999, 0.519, -12.946], [0.998, 4.299, -12.925], [2.602, 2.408, -12.525], [2.602, 6.188, -12.514], [0.042, 2.399, -11.874], [0.049, 6.194, -11.863], [3.776, 3.788, -9.841], [1.26, 3.787, -9.839], [1.271, 1.253, -9.837], [3.773, 1.264, -9.833], [1.299, 6.297, -9.834], [3.744, 6.3, -9.834], [4.225, 3.782, -8.837], [4.226, 6.297, -8.837], [0.815, 3.777, -8.832], [0.816, 6.297, -8.837], [0.818, 1.268, -8.832], [4.227, 1.27, -8.829], [1.171, 0.005, -8.024], [3.87, 5.037, -8.022], [1.171, 5.038, -8.023], [3.874, 0.006, -8.025], [3.872, 2.528, -8.02], [1.174, 2.523, -8.019], [2.52, 5.038, -7.213], [2.524, 0.004, -7.217], [2.523, 2.52, -7.212], [5.041, 0.004, -7.029], [5.039, 5.039, -7.03], [0.006, 2.521, -7.028], [2.519, 6.299, -6.288], [2.52, 3.778, -6.285], [2.519, 1.262, -6.285], [5.037, 3.779, -6.179], [5.038, 6.298, -6.181], [0.002, 1.263, -6.179], [3.766, 3.781, -5.337], [1.274, 6.297, -5.339], [1.273, 3.781, -5.339], [3.766, 1.262, -5.338], [1.274, 1.262, -5.337], [3.766, 6.298, -5.341], [3.762, 2.521, -4.449], [3.762, 0.002, -4.45], [1.273, 0.003, -4.449], [3.762, 5.041, -4.449], [1.273, 2.522, -4.449], [1.273, 5.038, -4.449], [2.518, 0.0, -3.561], [2.518, 2.518, -3.561], [2.518, 5.036, -3.561], [0.0, 0.0, -3.561], [0.0, 2.518, -3.561], [0.0, 5.036, -3.561], [2.518, 1.259, -2.67], [2.518, 3.777, -2.67], [2.518, 6.294, -2.67], [0.0, 1.259, -2.67], [0.0, 3.777, -2.67], [5.036, 6.294, -2.67], [3.777, 6.294, -1.78], [3.777, 1.259, -1.78], [3.777, 3.777, -1.78], [1.259, 6.294, -1.78], [1.259, 1.259, -1.78], [1.259, 3.777, -1.78], [3.777, 7.553, -0.89], [3.777, 2.518, -0.89], [3.777, 5.036, -0.89], [1.259, 7.553, -0.89], [1.259, 2.518, -0.89], [1.259, 5.036, -0.89], [0.0, 5.036, 0.0], [0.0, 0.0, 0.0], [0.0, 2.518, 0.0], [2.518, 5.036, 0.0], [2.518, 0.0, 0.0], [2.518, 2.518, 0.0], [0.0, 6.294, 0.89], [0.0, 1.259, 0.89], [0.0, 3.777, 0.89], [2.518, 6.294, 0.89], [2.518, 1.259, 0.89], [2.518, 3.777, 0.89], [1.259, 3.777, 1.78], [1.259, 6.294, 1.78], [1.259, 1.259, 1.78], [3.777, 3.777, 1.78], [3.777, 6.294, 1.78], [3.777, 1.259, 1.78], [1.259, 5.036, 2.67], [1.259, 7.553, 2.67], [1.259, 2.518, 2.67], [3.777, 5.036, 2.67], [3.777, 7.553, 2.67], [3.777, 2.518, 2.67], [2.518, 2.518, 3.561], [2.518, 5.036, 3.561], [2.518, 0.0, 3.561], [5.036, 2.518, 3.561], [5.036, 5.036, 3.561], [5.036, 0.0, 3.561], [2.516, 1.259, 4.445], [2.516, 6.294, 4.445], [2.516, 3.776, 4.444], [5.035, 6.294, 4.457], [5.034, 1.258, 4.457], [5.036, 3.777, 4.456], [1.274, 1.26, 5.341], [3.76, 1.259, 5.341], [3.76, 6.294, 5.34], [1.274, 6.295, 5.342], [3.761, 3.776, 5.34], [1.275, 3.778, 5.34], [3.761, 5.035, 6.23], [3.76, -0.001, 6.232], [3.761, 2.518, 6.232], [1.274, 2.519, 6.229], [1.274, 7.555, 6.23], [1.272, 5.034, 6.229], [5.036, -0.0, 7.069], [5.036, 2.518, 7.07], [5.035, 5.033, 7.068], [2.517, 2.521, 7.179], [2.516, -0.001, 7.18], [2.517, 5.036, 7.176], [-0.0, 6.292, 7.917], [5.039, 1.259, 7.921], [-0.001, 3.775, 7.922], [2.517, 6.293, 8.102], [2.518, 3.779, 8.105], [2.524, 1.261, 8.103], [3.866, 6.289, 8.91], [3.866, 3.778, 8.915], [1.17, 6.302, 8.908], [1.169, 3.777, 8.913], [3.872, 1.26, 8.916], [1.175, 1.26, 8.911], [0.816, 7.557, 9.723], [0.808, 5.043, 9.712], [4.218, 5.036, 9.727], [4.226, 7.547, 9.716], [4.223, 2.521, 9.727], [0.812, 2.518, 9.726], [3.742, 2.52, 10.724], [1.272, 0.014, 10.726], [1.303, 2.521, 10.719], [1.257, 5.039, 10.717], [3.772, 5.026, 10.733], [3.772, 0.007, 10.719], [0.019, 2.621, 12.742], [0.029, 6.42, 12.755], [2.506, 2.63, 13.396], [2.508, 6.409, 13.409], [4.114, 4.517, 13.806], [4.111, 0.745, 13.831], [1.523, 4.514, 14.531], [1.523, 0.748, 14.538], [4.017, 2.641, 15.464], [4.018, 6.398, 15.465], [1.474, 2.632, 16.184], [1.478, 6.406, 16.176], [3.034, 0.742, 16.691], [3.027, 4.519, 16.71], [0.481, 0.74, 17.387], [0.482, 4.521, 17.391], [3.009, 2.626, 18.279], [3.008, 6.412, 18.279], [0.458, 2.629, 18.985], [0.458, 6.408, 18.988], [2.005, 0.742, 19.508], [2.007, 4.519, 19.502], [4.49, 0.741, 20.213], [4.488, 4.52, 20.211], [1.977, 2.631, 21.102], [1.978, 6.407, 21.106], [4.462, 2.631, 21.785], [4.459, 6.406, 21.794], [0.977, 0.743, 22.312], [0.98, 4.518, 22.308]]}}], "run_times": ["structure search with the learned potential PET-MAD, 2 runs (184 atoms): 1,295 to 1,704 s each on 16 vCPUs (AMD EPYC).", "r²SCAN relaxation in our DFT code, 2 runs (184 atoms): 446 to 539 s each on 16 vCPUs (Intel Xeon).", "r²SCAN single point in our DFT code, 2 runs (184 atoms): 606 to 1,740 s each on 16 vCPUs (Intel Xeon)."]}